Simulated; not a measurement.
{"formula": "TlI", "space_group": "Pm-3m", "property": "the optical frequencies, with the atoms that move in each", "method": {"name": "lattice dynamics at Γ, starting from the crystal as relaxed in r²SCAN+rVV10", "program": "our DFT code", "run_in": "r²SCAN+rVV10", "as_run": ["Our DFT code calculated the vibrations at Γ from displacements in r²SCAN+rVV10, for the relaxed crystal."], "in_general": "The harmonic frequencies at the zone centre of the primitive cell are calculated in the ground state's own method and magnetic order, for a metal or an insulator. They leave out the longitudinal shift, anharmonicity and the rest of the zone, so they can't show that a crystal is stable. Against 15 or more crystals' measurements, r²SCAN's and HSE06's highest frequency was typically 2 or 3% off, more if soft. Our DFT code gives the force constants, or VASP the forces on displaced atoms, from which our own scripts take them. The scripts impose the crystal's symmetry and the acoustic sum rule, and find the modes."}, "notes": ["Our DFT code calculated the vibrations at Γ from displacements in r²SCAN+rVV10, for the relaxed crystal."], "values": {"lowest_optical_vibration_at_Γ_in_cm⁻¹": 35, "highest_vibration_at_Γ_without_the_longitudinal_shift_in_cm⁻¹": 35}, "structure": {"cell": {"a": 4.186}, "sites": [["Tl", "1a", 0, 0, 0], ["I", "1b", 0.5, 0.5, 0.5]], "relaxed_in": "r²SCAN+rVV10", "starting_structure": "a calculated one from the Materials Project"}, "notes_on_the_results": {"notes": ["Optical vibrations at Γ in cm⁻¹: 35 (×3). Its kinetic energy is 62% I and 38% Tl. In a polar crystal these are the transverse frequencies.", "Each element's frequency in cm⁻¹, if one of its atoms moved in every primitive cell, all in step, with the other atoms held, as a root mean square over sites and directions: Tl 22 and I 28. The root mean square of all the frequencies at Γ, with the three acoustic ones as zero, is 25 cm⁻¹."]}, "run_times": {"this_calculation": ["Our DFT code, r²SCAN+rVV10 finite-difference Γ-point phonons with their ground state (2 atoms, 256 k-points): 31 s on 4 vCPUs (Intel Xeon)."]}}